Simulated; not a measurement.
{"formula": "ZnO", "space_group": "P6_3mc", "property": "relaxed structure and ground state", "method": {"name": "RPBE", "program": "dft", "in_general": "The crystal is relaxed with density functional theory in a plane-wave PAW code, using RPBE, a GGA functional, with spin. DFT starts from a learned potential's guess (PET-MAD or PET-OMat) where that lies near the starting structure, and from the starting structure too where the guess goes far. A few collinear magnetic orders are tried wherever a moment survives, and the relaxation keeps the starting symmetry unless such an order lowers it. All this is at 0 K, for perfectly ordered crystals, without zero-point energy, spin–orbit coupling, a Hubbard U or long-range dispersion forces."}, "structure": {"cell": {"a": 3.318, "c": 5.353}, "sites": [["Zn", "2b", "1/3", "2/3", 0], ["O", "2b", "1/3", "2/3", 0.3793]], "relaxed_in": "RPBE", "starting_structure": "a measured one from the Crystallography Open Database", "before_relaxation": {"space_group": "P6_3mc", "cell": {"a": 3.249, "c": 5.206}, "sites": [["Zn", "2b", "1/3", "2/3", 0], ["O", "2b", "1/3", "2/3", 0.379]]}}, "values": {"volume_Å3_per_atom": 12.76, "density_g_per_cm3": 5.3, "formation_energy_eV_per_atom": -1.311, "band_gap_eV": 0.8, "least_direct_gap_eV": 0.8, "magnetic_order": "none"}, "measured": ["Measured at 298 K: a = 3.249 Å and c = 5.206 Å (Schreyer et al., Journal of Applied Crystallography, 2014; COD 2300450). The relaxed volume is 7.2% larger. In the measured cell, the relaxed fractional coordinates put every atom within 0.01 Å of its measured place."], "notes_on_the_results": {"notes": ["Relaxed ZnO: space group P6_3mc, 4 atoms in the primitive cell, 12.76 Å³ per atom, 5.30 g/cm³", "Neighbours: Zn has 4 O (3 at 2.02 and 1 at 2.03 Å) [ZnO₄ tetrahedron]. O has 4 Zn (3 at 2.02 and 1 at 2.03 Å). The shortest Zn–Zn distance is 3.29 Å.", "Formation energy: −1.311 eV per atom, from hcp Zn (space group P6_3/mmc) and O₂ molecules.", "Magnetism: no moments survive from a start with parallel spins.", "Band gap (RPBE): 0.80 eV, direct, at Γ."]}, "run_times": {"this_calculation": ["RPBE single point, 3 runs (4 atoms): from 2 s (847 k-points) to 9 s (1,152 k-points) on 4 vCPUs (Intel Xeon), summing to 14 s.", "RPBE relaxation (4 atoms, 486 k-points, 8 steps): 12 s on 4 vCPUs (Intel Xeon).", "RPBE single point with band energies, 2 runs (4 atoms, 600 k-points): 2 s (bands at 3 k-points) and 4 s (bands at 188 k-points) on 4 vCPUs (Intel Xeon).", "Together these used 2.1 vCPU-minutes."]}}